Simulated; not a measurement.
{"material": "amorphous Al₂Hf₂O₇ on Si", "family": "amorphous insulators on silicon, germanium and other cubic channels", "design": {"channel": "Si", "host": "Al", "guest": "Hf", "share": 0.5, "nitrogen": 0}, "what": "one periodic stack of amorphous Al₂Hf₂O₇ and Si(001), with two interfaces", "formula": "Al22Hf22O93Si88", "method": "A stack is periodic, with two abrupt interfaces on Si(001), and has no native oxide, interlayer, hydrogen or fixed charge. The insulator has just enough extra anions to take the electrons of the faces' cut bonds. The insulator was melted and quenched between the faces by the learned potential PET-MAD, with every mass set to 25 u, under restraints that keep the channel whole, its back bonds free of anions, the anions apart and the film unpolarised. Then r²SCAN relaxed it for up to about eight steps at one k-point, with the channel's inner planes held, and lined up the two sides by the potentials at their atoms. The insulator's edges are medians over 6 cells of the glass alone, which PET-MAD quenched and r²SCAN relaxed. They are from PBE0 with 1/ε∞ of exact exchange, in one snapshot of PET-MAD's zero-point and 300 K vibrations. The channel's edges are HSE06's at r²SCAN's lattice, with the valence edge raised as spin–orbit coupling raises r²SCAN's. The code is our DFT code, but for the channel's lattice and spin–orbit shift and the glass's ε∞, which are VASP's.", "check_against_measurements": {"summary": "This method failed its check, against internal photoemission from one group on 12 channels and photoemission from seven groups on silicon. Between channels, a change in the insulator's conduction edge over the channel's valence edge was 0.68 eV off (root mean square), where 0.5 was allowed and predicting no change gives 0.70. A change of insulator was 0.69 eV off for electrons, against 0.64, and 0.87 for holes, against 0.92. Without silica, both were about twice as far off as predicting no change. Against internal photoemission, the conduction edges of insulators other than silica lay 0.5 eV too low on silicon, on average, and 0.5 eV too high on germanium. Barriers for holes were 0.7 eV too high on average, and Al₂O₃'s and HfO₂'s on silicon 0.9 to 2.3 eV too high. Nine of the alloy channels weren't compared, SiGe among them. The channel's gap, which the barrier for electrons subtracts, is unchecked, as are the density, the permittivity and the bonds.", "properties": {}}, "caveats": ["The potential feels no long-range field, and it sets where the ions near the interface end up, and so the interface's dipole. Melting eight pairs again in r²SCAN moved their mean barriers by up to 0.7 eV, and the standard errors leave that out.", "A stack has a gap if r²SCAN gives it over 0.3 eV at its one k-point. The others are averaged in, and the mean is unsound if they are the majority.", "By our own rule, a cell is partly crystallised if its cations' strongest Bragg peak is over half a perfect crystal's. Glassy ones have 0.15 to 0.4 of it, and some lie between.", "The hybrid's gaps of these glasses can miss those of real films by about 2 eV either way. Silica's is 9.9 eV against a measured 8.9 (Afanas'ev and Stesmans, 2000)."], "against_photoemission": "In this design's mean, the insulator's conduction edge over the channel's valence edge is 0.53 eV below one group's measured value, and the barrier for holes is 1.50 eV above one group's measured value.", "this_stack": {"electron_barrier_ev": 1.411, "hole_barrier_ev": null, "r2scan_gap_at_one_k_point_ev": 1.294}, "mean_of_all_stacks": {"electron_barrier_ev": 1.531, "hole_barrier_ev": null, "percent_with_a_gap": 100.0}, "partly_crystallised": false, "strongest_bragg_peak_of_the_cations": 0.177, "mean_atom_of_the_channel_faces": {"bonds_to_insulator_anions": 2.0, "bonds_to_insulator_cations": 0.0, "bonds_along_the_face": 0.0, "share_with_under_four_bonds": 0.0}, "largest_force_left_ev_angstrom": 0.57, "quench_ps": 13.8, "structure_from_learned_potential": {"lattice_angstrom": [[10.88, 0.0, 0.0], [0.0, 10.88, 0.0], [0.0, 0.0, 30.872]], "sites_fractional": [["Si", 0.0164, 0.0032, 0.4439], ["Si", 0.3082, 0.3126, 0.4442], ["Si", 0.0101, 0.5149, 0.4434], ["Si", 0.2266, 0.7129, 0.4373], ["Si", 0.5022, 0.0265, 0.4361], ["Si", 0.7263, 0.215, 0.4434], ["Si", 0.51, 0.5101, 0.4289], ["Si", 0.7105, 0.7134, 0.445], ["Si", 0.1297, 0.3773, 0.4019], ["Si", 0.3729, 0.1451, 0.3943], ["Si", 0.1222, 0.868, 0.3975], ["Si", 0.371, 0.6253, 0.39], ["Si", 0.637, 0.3681, 0.3957], ["Si", 0.8781, 0.1181, 0.4], ["Si", 0.6159, 0.8689, 0.4005], ["Si", 0.8679, 0.6237, 0.3996], ["Si", 0.002, 0.2488, 0.3559], ["Si", 0.2482, 0.0013, 0.3542], ["Si", 0.9944, 0.7478, 0.3535], ["Si", 0.2448, 0.4944, 0.3512], ["Si", 0.5053, 0.2548, 0.3505], ["Si", 0.7485, 0.9951, 0.3552], ["Si", 0.4991, 0.754, 0.3511], ["Si", 0.7543, 0.4991, 0.3524], ["Si", 0.125, 0.125, 0.3084], ["Si", 0.375, 0.375, 0.3084], ["Si", 0.125, 0.625, 0.3084], ["Si", 0.375, 0.875, 0.3084], ["Si", 0.625, 0.125, 0.3084], ["Si", 0.875, 0.375, 0.3084], ["Si", 0.625, 0.625, 0.3084], ["Si", 0.875, 0.875, 0.3084], ["Si", 0.0, 0.0, 0.2643], ["Si", 0.25, 0.25, 0.2643], ["Si", 0.0, 0.5, 0.2643], ["Si", 0.25, 0.75, 0.2643], ["Si", 0.5, 0.0, 0.2643], ["Si", 0.75, 0.25, 0.2643], ["Si", 0.5, 0.5, 0.2643], ["Si", 0.75, 0.75, 0.2643], ["Si", 0.125, 0.375, 0.2203], ["Si", 0.375, 0.125, 0.2203], ["Si", 0.125, 0.875, 0.2203], ["Si", 0.375, 0.625, 0.2203], ["Si", 0.625, 0.375, 0.2203], ["Si", 0.875, 0.125, 0.2203], ["Si", 0.625, 0.875, 0.2203], ["Si", 0.875, 0.625, 0.2203], ["Si", 0.0, 0.25, 0.1762], ["Si", 0.25, 0.0, 0.1762], ["Si", 0.0, 0.75, 0.1762], ["Si", 0.25, 0.5, 0.1762], ["Si", 0.5, 0.25, 0.1762], ["Si", 0.75, 0.0, 0.1762], ["Si", 0.5, 0.75, 0.1762], ["Si", 0.75, 0.5, 0.1762], ["Si", 0.125, 0.125, 0.1322], ["Si", 0.375, 0.375, 0.1322], ["Si", 0.125, 0.625, 0.1322], ["Si", 0.375, 0.875, 0.1322], ["Si", 0.625, 0.125, 0.1322], ["Si", 0.875, 0.375, 0.1322], ["Si", 0.625, 0.625, 0.1322], ["Si", 0.875, 0.875, 0.1322], ["Si", 0.0012, 0.9995, 0.0857], ["Si", 0.2499, 0.2524, 0.0855], ["Si", 0.0056, 0.4968, 0.0881], ["Si", 0.2473, 0.7554, 0.0872], ["Si", 0.4988, 0.002, 0.0875], ["Si", 0.7562, 0.2421, 0.0901], ["Si", 0.4977, 0.503, 0.0868], ["Si", 0.7485, 0.7513, 0.0865], ["Si", 0.127, 0.3772, 0.0391], ["Si", 0.3809, 0.1311, 0.0418], ["Si", 0.1317, 0.885, 0.0395], ["Si", 0.3704, 0.6329, 0.0423], ["Si", 0.6323, 0.369, 0.05], ["Si", 0.8761, 0.1241, 0.041], ["Si", 0.6178, 0.875, 0.0417], ["Si", 0.8844, 0.6272, 0.0459], ["Si", 0.9783, 0.2698, 0.9955], ["Si", 0.2744, 0.0018, 0.9931], ["Si", 0.0204, 0.7364, 0.9995], ["Si", 0.2295, 0.5323, 0.9957], ["Si", 0.5312, 0.24, 0.0008], ["Si", 0.7221, 0.0219, 0.9993], ["Si", 0.4664, 0.7794, 0.9958], ["Si", 0.7768, 0.4731, 0.0091], ["O", 0.2317, 0.0796, 0.9507], ["O", 0.8739, 0.376, 0.9866], ["O", 0.2047, 0.6102, 0.5638], ["O", 0.3057, 0.8334, 0.8404], ["O", 0.2739, 0.0019, 0.6342], ["O", 0.1324, 0.0854, 0.4612], ["O", 0.8196, 0.6117, 0.7368], ["Al", 0.9914, 0.9225, 0.5399], ["O", 0.1384, 0.0291, 0.7607], ["Hf", 0.3808, 0.2554, 0.5648], ["O", 0.3535, 0.4793, 0.7219], ["Hf", 0.6937, 0.0653, 0.8895], ["Al", 0.2425, 0.7435, 0.532], ["O", 0.7999, 0.0274, 0.5554], ["O", 0.4742, 0.8493, 0.6616], ["O", 0.4114, 0.4187, 0.4547], ["Al", 0.4946, 0.8544, 0.7241], ["O", 0.7402, 0.3818, 0.5636], ["O", 0.7558, 0.969, 0.9492], ["Hf", 0.9164, 0.5259, 0.6893], ["O", 0.955, 0.2812, 0.5637], ["Al", 0.6323, 0.808, 0.6567], ["Hf", 0.2047, 0.4055, 0.6904], ["O", 0.5714, 0.4444, 0.6236], ["O", 0.6599, 0.8461, 0.712], ["O", 0.6415, 0.647, 0.6557], ["Hf", 0.366, 0.1336, 0.6709], ["O", 0.6424, 0.1883, 0.7803], ["Al", 0.5413, 0.58, 0.8453], ["Hf", 0.9974, 0.065, 0.7225], ["O", 0.7646, 0.7668, 0.4896], ["O", 0.7082, 0.8976, 0.6195], ["O", 0.9309, 0.2217, 0.7435], ["O", 0.4025, 0.0046, 0.4784], ["O", 0.9065, 0.8309, 0.5804], ["O", 0.5684, 0.8997, 0.533], ["Al", 0.4711, 0.8779, 0.8365], ["Hf", 0.0612, 0.4256, 0.843], ["Al", 0.6266, 0.6136, 0.9337], ["Hf", 0.8398, 0.8153, 0.7375], ["Al", 0.3748, 0.5913, 0.7615], ["O", 0.0838, 0.5261, 0.7223], ["O", 0.4164, 0.2716, 0.7838], ["O", 0.7461, 0.3972, 0.7779], ["O", 0.4395, 0.6974, 0.7246], ["Al", 0.1869, 0.078, 0.5928], ["O", 0.8996, 0.9286, 0.6836], ["Al", 0.0789, 0.6345, 0.7655], ["Hf", 0.7334, 0.5425, 0.6043], ["O", 0.8035, 0.8872, 0.8746], ["Al", 0.147, 0.1813, 0.9177], ["O", 0.5501, 0.9897, 0.8664], ["O", 0.6451, 0.2355, 0.8891], ["O", 0.952, 0.9517, 0.4872], ["O", 0.6729, 0.6688, 0.5681], ["O", 0.0412, 0.0232, 0.5812], ["Hf", 0.6222, 0.2967, 0.6567], ["Hf", 0.0299, 0.6832, 0.591], ["Al", 0.891, 0.4095, 0.5357], ["O", 0.1689, 0.1181, 0.8634], ["O", 0.6913, 0.5292, 0.9729], ["O", 0.795, 0.8021, 0.8014], ["O", 0.1792, 0.3539, 0.8033], ["O", 0.8805, 0.9884, 0.7654], ["O", 0.342, 0.846, 0.5621], ["Hf", 0.9309, 0.2842, 0.6257], ["O", 0.0299, 0.8973, 0.8356], ["Al", 0.8776, 0.9358, 0.8237], ["O", 0.9477, 0.4534, 0.4854], ["O", 0.7678, 0.2495, 0.4929], ["O", 0.9154, 0.3242, 0.8395], ["Hf", 0.8687, 0.9934, 0.6221], ["O", 0.8024, 0.4004, 0.6573], ["Al", 0.3233, 0.5309, 0.5908], ["O", 0.0193, 0.2155, 0.9489], ["O", 0.558, 0.7456, 0.8482], ["Hf", 0.4792, 0.557, 0.6705], ["Hf", 0.483, 0.0957, 0.7691], ["Al", 0.7245, 0.7454, 0.8513], ["O", 0.6146, 0.1152, 0.453], ["O", 0.6036, 0.6059, 0.4547], ["O", 0.38, 0.585, 0.8634], ["O", 0.9831, 0.1312, 0.6553], ["O", 0.2349, 0.2272, 0.6035], ["O", 0.1213, 0.6334, 0.9835], ["Hf", 0.8249, 0.2281, 0.7958], ["Hf", 0.2966, 0.2478, 0.8352], ["O", 0.2373, 0.2295, 0.6983], ["Hf", 0.7213, 0.8325, 0.5482], ["O", 0.5279, 0.1431, 0.5456], ["O", 0.4093, 0.006, 0.717], ["O", 0.9159, 0.541, 0.5703], ["O", 0.9523, 0.7967, 0.958], ["Al", 0.2898, 0.4715, 0.8961], ["O", 0.4757, 0.2159, 0.6248], ["O", 0.3914, 0.4275, 0.5565], ["O", 0.1578, 0.5704, 0.8715], ["O", 0.5073, 0.9074, 0.7806], ["O", 0.3115, 0.458, 0.6423], ["O", 0.1766, 0.3344, 0.8904], ["O", 0.3008, 0.2514, 0.4939], ["O", 0.5929, 0.4337, 0.7037], ["O", 0.3707, 0.8892, 0.9801], ["O", 0.2932, 0.4921, 0.9511], ["Al", 0.4347, 0.9761, 0.5358], ["O", 0.9767, 0.5557, 0.8027], ["O", 0.4969, 0.5213, 0.792], ["O", 0.0144, 0.7648, 0.7441], ["O", 0.2348, 0.642, 0.7872], ["O", 0.7424, 0.7019, 0.9095], ["O", 0.4063, 0.6504, 0.6176], ["O", 0.3549, 0.0717, 0.8157], ["O", 0.5802, 0.5016, 0.8953], ["Al", 0.8128, 0.5435, 0.7904], ["O", 0.1189, 0.6167, 0.4547], ["Hf", 0.3209, 0.8159, 0.6256], ["Al", 0.826, 0.8297, 0.9279], ["Al", 0.2595, 0.6746, 0.8448], ["Hf", 0.7097, 0.1871, 0.5506], ["O", 0.518, 0.7163, 0.9526], ["O", 0.0938, 0.7975, 0.5392], ["Al", 0.5417, 0.3455, 0.9065], ["Hf", 0.5654, 0.3642, 0.7617], ["O", 0.7557, 0.1799, 0.6221], ["O", 0.2987, 0.7535, 0.4808], ["O", 0.4006, 0.3461, 0.8759], ["O", 0.491, 0.3133, 0.9583], ["O", 0.5228, 0.2113, 0.707], ["O", 0.7144, 0.5901, 0.8309], ["O", 0.1536, 0.7493, 0.6337], ["O", 0.6255, 0.1292, 0.983], ["Al", 0.2662, 0.0952, 0.4881], ["O", 0.288, 0.0665, 0.5451], ["Hf", 0.1812, 0.9759, 0.8205], ["O", 0.8143, 0.0864, 0.8394], ["O", 0.043, 0.4064, 0.6545], ["O", 0.8995, 0.6407, 0.6429]]}, "structure_after_r2scan": {"lattice_angstrom": [[10.88, 0.0, 0.0], [0.0, 10.88, 0.0], [0.0, 0.0, 30.872]], "sites_fractional": [["Si", 0.0203, 0.0071, 0.4427], ["Si", 0.3148, 0.31, 0.4453], ["Si", 0.0239, 0.5254, 0.4482], ["Si", 0.2363, 0.7267, 0.4383], ["Si", 0.5103, 0.0289, 0.4347], ["Si", 0.7321, 0.2167, 0.4416], ["Si", 0.5141, 0.5096, 0.4311], ["Si", 0.7082, 0.721, 0.4467], ["Si", 0.1362, 0.383, 0.4047], ["Si", 0.3793, 0.148, 0.3938], ["Si", 0.1249, 0.8708, 0.397], ["Si", 0.3765, 0.6277, 0.3924], ["Si", 0.6402, 0.3708, 0.3963], ["Si", 0.8814, 0.1197, 0.3988], ["Si", 0.6193, 0.8705, 0.3993], ["Si", 0.8744, 0.6299, 0.404], ["Si", 0.0057, 0.2538, 0.3563], ["Si", 0.2521, 0.0039, 0.3538], ["Si", 0.9963, 0.7481, 0.3537], ["Si", 0.248, 0.4985, 0.3524], ["Si", 0.5094, 0.2592, 0.35], ["Si", 0.751, 0.9969, 0.3543], ["Si", 0.5006, 0.7552, 0.3509], ["Si", 0.76, 0.5034, 0.354], ["Si", 0.125, 0.125, 0.3084], ["Si", 0.375, 0.375, 0.3084], ["Si", 0.125, 0.625, 0.3084], ["Si", 0.375, 0.875, 0.3084], ["Si", 0.625, 0.125, 0.3084], ["Si", 0.875, 0.375, 0.3084], ["Si", 0.625, 0.625, 0.3084], ["Si", 0.875, 0.875, 0.3084], ["Si", 0.0, 0.0, 0.2643], ["Si", 0.25, 0.25, 0.2643], ["Si", 0.0, 0.5, 0.2643], ["Si", 0.25, 0.75, 0.2643], ["Si", 0.5, 0.0, 0.2643], ["Si", 0.75, 0.25, 0.2643], ["Si", 0.5, 0.5, 0.2643], ["Si", 0.75, 0.75, 0.2643], ["Si", 0.125, 0.375, 0.2203], ["Si", 0.375, 0.125, 0.2203], ["Si", 0.125, 0.875, 0.2203], ["Si", 0.375, 0.625, 0.2203], ["Si", 0.625, 0.375, 0.2203], ["Si", 0.875, 0.125, 0.2203], ["Si", 0.625, 0.875, 0.2203], ["Si", 0.875, 0.625, 0.2203], ["Si", 0.0, 0.25, 0.1762], ["Si", 0.25, 0.0, 0.1762], ["Si", 0.0, 0.75, 0.1762], ["Si", 0.25, 0.5, 0.1762], ["Si", 0.5, 0.25, 0.1762], ["Si", 0.75, 0.0, 0.1762], ["Si", 0.5, 0.75, 0.1762], ["Si", 0.75, 0.5, 0.1762], ["Si", 0.125, 0.125, 0.1322], ["Si", 0.375, 0.375, 0.1322], ["Si", 0.125, 0.625, 0.1322], ["Si", 0.375, 0.875, 0.1322], ["Si", 0.625, 0.125, 0.1322], ["Si", 0.875, 0.375, 0.1322], ["Si", 0.625, 0.625, 0.1322], ["Si", 0.875, 0.875, 0.1322], ["Si", 0.0001, 0.9994, 0.086], ["Si", 0.2488, 0.2527, 0.0861], ["Si", 0.0039, 0.4974, 0.0882], ["Si", 0.2459, 0.7551, 0.0872], ["Si", 0.4983, 0.0019, 0.0879], ["Si", 0.7539, 0.2428, 0.0903], ["Si", 0.4966, 0.5032, 0.0872], ["Si", 0.7479, 0.751, 0.087], ["Si", 0.1241, 0.3757, 0.0395], ["Si", 0.3779, 0.13, 0.0427], ["Si", 0.1269, 0.8829, 0.0394], ["Si", 0.3672, 0.6297, 0.0424], ["Si", 0.6285, 0.3687, 0.05], ["Si", 0.8723, 0.1218, 0.0415], ["Si", 0.6157, 0.8722, 0.0422], ["Si", 0.88, 0.6256, 0.0461], ["Si", 0.9737, 0.2676, 0.9974], ["Si", 0.2716, 0.9986, 0.9953], ["Si", 0.0142, 0.7341, 0.9998], ["Si", 0.2234, 0.5311, 0.9966], ["Si", 0.5269, 0.2381, 0.0019], ["Si", 0.7173, 0.0203, 0.0003], ["Si", 0.4628, 0.777, 0.9975], ["Si", 0.7738, 0.4711, 0.0094], ["O", 0.2282, 0.0761, 0.9527], ["O", 0.8721, 0.3751, 0.9871], ["O", 0.1726, 0.5828, 0.5648], ["O", 0.2907, 0.8247, 0.8403], ["O", 0.2625, 0.9795, 0.6315], ["O", 0.1377, 0.0931, 0.4561], ["O", 0.8057, 0.5997, 0.7386], ["Al", 0.9635, 0.9143, 0.5403], ["O", 0.1222, 0.0249, 0.7633], ["Hf", 0.3904, 0.2464, 0.5608], ["O", 0.3442, 0.4662, 0.7236], ["Hf", 0.677, 0.0576, 0.8903], ["Al", 0.1956, 0.7047, 0.5266], ["O", 0.7977, 0.012, 0.5532], ["O", 0.459, 0.8298, 0.6608], ["O", 0.4151, 0.4184, 0.4573], ["Al", 0.4777, 0.8448, 0.7227], ["O", 0.7347, 0.3861, 0.5606], ["O", 0.7471, 0.9655, 0.9498], ["Hf", 0.903, 0.5136, 0.6912], ["O", 0.9383, 0.2712, 0.5638], ["Al", 0.6179, 0.7992, 0.6568], ["Hf", 0.1924, 0.392, 0.6938], ["O", 0.562, 0.4316, 0.6233], ["O", 0.6454, 0.8352, 0.7122], ["O", 0.6266, 0.6375, 0.6557], ["Hf", 0.3494, 0.1224, 0.6646], ["O", 0.6229, 0.1793, 0.7779], ["Al", 0.5279, 0.5735, 0.8459], ["Hf", 0.9838, 0.0576, 0.7239], ["O", 0.7436, 0.7862, 0.4923], ["O", 0.6911, 0.8987, 0.6216], ["O", 0.9131, 0.2138, 0.7441], ["O", 0.4062, 0.9935, 0.4737], ["O", 0.8874, 0.8233, 0.5851], ["O", 0.5251, 0.8918, 0.543], ["Al", 0.4556, 0.8726, 0.8355], ["Hf", 0.0454, 0.4141, 0.8455], ["Al", 0.6171, 0.6068, 0.9346], ["Hf", 0.8254, 0.8055, 0.7383], ["Al", 0.3617, 0.5821, 0.7623], ["O", 0.0695, 0.5138, 0.7247], ["O", 0.3976, 0.2638, 0.783], ["O", 0.7265, 0.3893, 0.7799], ["O", 0.4249, 0.6865, 0.725], ["Al", 0.1851, 0.0511, 0.5867], ["O", 0.8872, 0.9199, 0.685], ["Al", 0.064, 0.6231, 0.7671], ["Hf", 0.7217, 0.5352, 0.6047], ["O", 0.7879, 0.8824, 0.8752], ["Al", 0.1404, 0.1748, 0.9199], ["O", 0.5343, 0.9816, 0.8669], ["O", 0.6307, 0.2285, 0.888], ["O", 0.9604, 0.9559, 0.4865], ["O", 0.6692, 0.6686, 0.57], ["O", 0.0316, 0.0079, 0.5821], ["Hf", 0.611, 0.2827, 0.6557], ["Hf", 0.0086, 0.6768, 0.5946], ["Al", 0.889, 0.4095, 0.5366], ["O", 0.1592, 0.1103, 0.8657], ["O", 0.6887, 0.5245, 0.9726], ["O", 0.7798, 0.7962, 0.8021], ["O", 0.1616, 0.3444, 0.8048], ["O", 0.8662, 0.9793, 0.7659], ["O", 0.2981, 0.7986, 0.5623], ["Hf", 0.9228, 0.2754, 0.627], ["O", 0.0134, 0.8964, 0.8372], ["Al", 0.8609, 0.9306, 0.8242], ["O", 0.9612, 0.4655, 0.4905], ["O", 0.7864, 0.2545, 0.4893], ["O", 0.8996, 0.3137, 0.8391], ["Hf", 0.859, 0.9844, 0.6239], ["O", 0.7926, 0.3891, 0.6577], ["Al", 0.2967, 0.5128, 0.5926], ["O", 0.0134, 0.2099, 0.951], ["O", 0.5429, 0.74, 0.8473], ["Hf", 0.4681, 0.5448, 0.6707], ["Hf", 0.4616, 0.0888, 0.7656], ["Al", 0.7094, 0.7399, 0.852], ["O", 0.6222, 0.1156, 0.4539], ["O", 0.6052, 0.6091, 0.4567], ["O", 0.3667, 0.5781, 0.864], ["O", 0.9714, 0.1231, 0.6571], ["O", 0.2452, 0.1951, 0.5997], ["O", 0.1162, 0.6325, 0.9836], ["Hf", 0.8043, 0.2205, 0.7958], ["Hf", 0.2835, 0.24, 0.8356], ["O", 0.2233, 0.2147, 0.6962], ["Hf", 0.6903, 0.8403, 0.5518], ["O", 0.5554, 0.1876, 0.5419], ["O", 0.3956, 0.9963, 0.7127], ["O", 0.9076, 0.5284, 0.5759], ["O", 0.9416, 0.7913, 0.9584], ["Al", 0.277, 0.465, 0.8968], ["O", 0.4729, 0.1989, 0.6229], ["O", 0.3755, 0.4178, 0.5583], ["O", 0.144, 0.5618, 0.8719], ["O", 0.4871, 0.9018, 0.7791], ["O", 0.2924, 0.4389, 0.6441], ["O", 0.1648, 0.3274, 0.8917], ["O", 0.3094, 0.2404, 0.4945], ["O", 0.5821, 0.4227, 0.703], ["O", 0.3687, 0.8878, 0.9816], ["O", 0.2845, 0.4878, 0.9517], ["Al", 0.3787, 0.8943, 0.5231], ["O", 0.9619, 0.5453, 0.8047], ["O", 0.4839, 0.5128, 0.7929], ["O", 0.9993, 0.7535, 0.7457], ["O", 0.221, 0.6311, 0.788], ["O", 0.7307, 0.6968, 0.9095], ["O", 0.387, 0.6286, 0.6182], ["O", 0.3397, 0.0645, 0.8151], ["O", 0.5671, 0.496, 0.896], ["Al", 0.7982, 0.5335, 0.7921], ["O", 0.1379, 0.6279, 0.4661], ["Hf", 0.3022, 0.7943, 0.6259], ["Al", 0.8142, 0.8249, 0.9286], ["Al", 0.2452, 0.6657, 0.8453], ["Hf", 0.7296, 0.1933, 0.5475], ["O", 0.5129, 0.7126, 0.9541], ["O", 0.0567, 0.7756, 0.5384], ["Al", 0.5293, 0.3394, 0.9068], ["Hf", 0.5467, 0.3555, 0.7608], ["O", 0.7517, 0.1722, 0.6209], ["O", 0.2945, 0.7784, 0.4855], ["O", 0.3879, 0.3384, 0.8762], ["O", 0.4834, 0.3089, 0.9591], ["O", 0.5032, 0.2045, 0.7052], ["O", 0.7005, 0.5844, 0.832], ["O", 0.1367, 0.7288, 0.6373], ["O", 0.6216, 0.1283, 0.9839], ["Al", 0.2709, 0.0865, 0.4841], ["O", 0.2723, 0.0248, 0.5374], ["Hf", 0.1676, 0.9688, 0.8225], ["O", 0.794, 0.0793, 0.839], ["O", 0.0327, 0.3957, 0.6568], ["O", 0.8808, 0.6334, 0.6469]]}, "definitions": "The barrier for holes is the channel's valence edge less the insulator's, and that for electrons is the insulator's conduction edge less the channel's. By our own rule, the glass's valence edge passes over one filled level for every 20 anions, which in oxides usually puts it 0.2 to 0.7 eV under the highest, and with nitrogen can put it further. Its conduction edge passes over up to as many empty levels that are spread over fewer than ten atoms.", "notes_on_the_results": {"why_null": "The main method's barriers for holes are left null, as their mean misses the measurements on this pair by over 1 eV. So are any other method's that miss by as much, and any estimate that is made from them."}, "run_times": ["r²SCAN and HSE06 on the channel's crystal in our DFT code (8 atoms): 26 s on 16 vCPUs (Intel Xeon).", "melt, quench and vibrations of the glass with PET-MAD, 6 runs (110 atoms): 1,183 to 3,055 s each on 4 vCPUs (AMD EPYC, Intel Xeon).", "r²SCAN relaxation of the glass in our DFT code, 6 runs (110 atoms): 103 to 421 s each on 16 vCPUs (AMD EPYC, Intel Xeon).", "levels of the glass in our DFT code, once with HSE06 and twice with dielectric-dependent PBE0, 6 runs (110 atoms): 289 to 497 s each on 16 vCPUs (AMD EPYC).", "melt and quench of the insulator on the channel with PET-MAD, 10 runs (225 atoms): 495 to 1,260 s each on 16 vCPUs (AMD EPYC, Intel Xeon).", "r²SCAN relaxation of the stack in our DFT code, 10 runs (225 atoms): 121 to 373 s each on 16 vCPUs (AMD EPYC, Intel Xeon)."]}